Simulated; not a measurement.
{"formula": "C17H14O2", "space_group": "Cc", "property": "spin–orbit splittings at the band edges", "method": {"name": "r²SCAN with spin–orbit coupling", "program": "dft", "known_error": "In our tests on 11 semiconductors with no atom heavier than tellurium, r²SCAN's split-off energies were typically 5% under the measured ones (in Carrier and Wei, arXiv:cond-mat/0403409), while its gaps are usually too narrow, and its spin splittings have had only one test against measurement (Sakano et al., arXiv:1205.3005)."}, "notes": ["The bands, and so the gap, were made self-consistent with spin–orbit coupling, with no atom moved.", "Coordinates of k are in the reciprocal axes of the conventional cell.", "The remaining notes are on the crystal's structure and ground state.", "In a crystal of molecules, the gap in r²SCAN+rVV10 was typically 35 to 45% narrower than by G₀W₀ in our tests."], "structure": {"cell": {"a": 29.754, "b": 5.649, "c": 7.197, "beta": 92.69}, "sites": [["C", "4a", 0, 0.0042, 0], ["C", "4a", 0.0341, 0.1836, 0.9886], ["C", "4a", 0.0777, 0.1444, 0.0573], ["C", "4a", 0.1099, 0.3305, 0.0565], ["C", "4a", 0.157, 0.2896, 0.126], ["C", "4a", 0.1707, 0.0832, 0.2198], ["C", "4a", 0.1888, 0.4655, 0.094], ["C", "4a", 0.2154, 0.0542, 0.2812], ["C", "4a", 0.2334, 0.4351, 0.1535], ["C", "4a", 0.2468, 0.2298, 0.2476], ["C", "4a", 0.3389, 0.3109, 0.9334], ["C", "4a", 0.3447, 0.0918, 0.0195], ["C", "4a", 0.3759, 0.4537, 0.9055], ["C", "4a", 0.3877, 0.0153, 0.0749], ["C", "4a", 0.4195, 0.3806, 0.9639], ["C", "4a", 0.4248, 0.1566, 0.0467], ["C", "4a", 0.4567, 0.4577, 0.4439], ["H", "4a", 0.011, 0.1614, 0.5633], ["H", "4a", 0.0512, 0.4901, 0.928], ["H", "4a", 0.0863, 0.03, 0.6092], ["H", "4a", 0.1467, 0.055, 0.7473], ["H", "4a", 0.1779, 0.3757, 0.5206], ["H", "4a", 0.2254, 0.1053, 0.8561], ["H", "4a", 0.2577, 0.4278, 0.6258], ["H", "4a", 0.2817, 0.2068, 0.2941], ["H", "4a", 0.3054, 0.3707, 0.8893], ["H", "4a", 0.3158, -0.019, 0.0448], ["H", "4a", 0.3716, 0.3752, 0.3385], ["H", "4a", 0.3923, 0.155, 0.6421], ["H", "4a", 0.4482, 0.2869, 0.3829], ["H", "4a", 0.458, 0.0934, 0.0906], ["O", "4a", 0.0223, 0.3902, 0.9137], ["O", "4a", 0.0993, 0.4668, 0.4939]], "relaxed_in": "r²SCAN+rVV10", "starting_structure": "a measured one from the Crystallography Open Database"}, "values": {"r²SCAN_gap_without_the_coupling_eV": 2.09, "r²SCAN_gap_with_the_coupling_eV": 2.09, "valence_top_at": "near k = (1, 0.33, 0)", "conduction_bottom_at": "near k = (0.92, 0.08, 0)", "valence_spin_splitting_meV": 0, "conduction_spin_splitting_meV": 0, "conduction_spin_splitting_coefficient_α_eV_Å": "under 0.05"}, "ground_state": {"method": "r²SCAN+rVV10", "program": "dft", "energy_above_hull_meV_per_atom": 186, "magnetic_order": "none"}, "notes_on_the_results": {"notes": ["Without the coupling, neither edge is a threefold level that lies clear of the other bands, so no split-off energy is given.", "Spins at the valence edge: the band's two branches lie within 1 meV of each other. The edge is a valley away from the k-points at which time reversal makes them meet, so it has no linear coefficient.", "Spins at the conduction edge: the band's two branches lie within 1 meV of each other. Near the zone-boundary point k = (1, 0, 0) they have no splitting that is linear in k, or one with a coefficient under 0.05 eV Å.", "The remaining notes are on the crystal's structure and ground state.", "Its volume ends 6% smaller than in the measured structure from which it began. The calculation leaves out thermal and zero-point expansion."]}, "run_times": {"this_property": ["r²SCAN single point, 2 runs (66 atoms): 14 s (64 k-points) and 18 s (25 k-points) on 16 vCPUs (Intel Xeon).", "r²SCAN single point with band energies, 2 runs (66 atoms, 25 k-points): 35 s (bands at 31 k-points) and 40 s (bands at 38 k-points) on 16 vCPUs (Intel Xeon).", "r²SCAN+SOC single point with band energies (66 atoms, 25 k-points, with a search for the band edges over many further k-points): 3.8 min on 16 vCPUs (Intel Xeon).", "Together these used 90 vCPU-minutes."]}}